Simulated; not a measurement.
{"material": "amorphous BeZrO₃ on GaN", "family": "amorphous insulators on GaN and silicon carbide", "design": {"channel": "GaN", "host": "Zr", "guest": "Be", "share": 0.5, "nitrogen": 0}, "what": "one cell of amorphous BeZrO₃", "formula": "Be23Zr23O69", "method": "Quenched from the melt with the learned potential PET-MAD, which also gave the vibrations, and relaxed with its cell in r²SCAN (our DFT code). The gap with vibrations is from one snapshot, so its difference from the gap at rest is noisy. A gap is at Γ. It passes over one filled level for every 20 anions, and up to as many empty ones that are spread over fewer than ten atoms. The optical permittivity is from r²SCAN in VASP.", "check_against_measurements": {"summary": "Barriers for holes were compared with 18 photoemission values from three groups, mostly of simple oxides on GaN. A change of insulator within one group's values was 0.63 eV off, against 1.03 eV for predicting no change, but among the metal oxides alone it was hardly better than predicting no change. Barriers for electrons failed the same check (1.6 eV off, no better than no change), and oxynitrides, the interface's own dipole and the other properties are unchecked.", "properties": {"barrier for holes": {"bar": "missed, with an error in a change of 0.63 eV, where 0.5 was allowed and predicting no change gives 1.03", "least_change_taken_as_resolved": "0.65 eV"}}, "failed": {"barrier for electrons": "an error in a change of 1.63 eV, against a bar of 0.50 and 1.60 for predicting no change"}}, "known_limit": "Against 12 measured cases on GaN and SiC, ten of this method's conduction edges were within about 0.8 eV, as often high as low. MgO's was about 3 eV too low, and that of an oxide of Al and Ti 1.5 eV too high. So a change in the barrier for electrons between insulators was no better than predicting none.", "caveats": ["By our own rule, a cell is partly crystallised if its cations' strongest Bragg peak is over half a perfect crystal's. Glassy ones have 0.15 to 0.4 of it, and some lie between.", "The hybrid's gaps of these glasses can miss those of real films by about 2 eV either way. Silica's is 9.9 eV against a measured 8.9 (Afanas'ev and Stesmans, 2000), and MgO's barriers on GaN are 2.3 eV for holes and 0.1 for electrons, against a measured 1.2 and 2.8 (Supardan and colleagues, 2019)."], "quench_ps": 14.4, "partly_crystallised": false, "density_g_cm3": 4.257, "optical_permittivity_zz": 3.789, "gap_ev": {"r2scan": 4.241, "hse06": 5.366, "dielectric_dependent_pbe0": 6.273, "dielectric_dependent_pbe0_with_vibrations": 5.887}, "cations": {"Be": {"anions_around": 3.826, "median_bond_angstrom": 1.631}, "Zr": {"anions_around": 6.478, "median_bond_angstrom": 2.134}}, "largest_force_left_ev_angstrom": 0.103, "structure_from_learned_potential": {"lattice_angstrom": [[11.111, 0.0, 0.0], [0.0, 11.111, 0.0], [0.0, 0.0, 11.111]], "sites_fractional": [["O", 0.6904, 0.9434, 0.0878], ["Zr", 0.7393, 0.8539, 0.6806], ["Zr", 0.9982, 0.7245, 0.8739], ["O", 0.2769, 0.5816, 0.2839], ["O", 0.562, 0.554, 0.2993], ["O", 0.7767, 0.3515, 0.2727], ["O", 0.3569, 0.133, 0.859], ["Be", 0.8302, 0.4848, 0.3269], ["O", 0.2118, 0.4076, 0.1173], ["O", 0.1983, 0.0722, 0.6883], ["O", 0.5065, 0.5102, 0.5854], ["O", 0.0506, 0.7784, 0.0515], ["O", 0.645, 0.4763, 0.0363], ["O", 0.5779, 0.9545, 0.4048], ["O", 0.1185, 0.7139, 0.7299], ["Zr", 0.6248, 0.0944, 0.5011], ["Zr", 0.685, 0.4601, 0.5668], ["O", 0.0896, 0.9646, 0.2347], ["O", 0.9465, 0.7176, 0.3604], ["Zr", 0.0084, 0.8888, 0.3777], ["Be", 0.8148, 0.1971, 0.3175], ["Be", 0.9357, 0.5507, 0.6493], ["Zr", 0.1472, 0.0936, 0.8863], ["Zr", 0.1528, 0.8848, 0.6623], ["Be", 0.8287, 0.324, 0.9513], ["O", 0.4591, 0.8241, 0.7895], ["Be", 0.0641, 0.12, 0.6496], ["Be", 0.8792, 0.4153, 0.7651], ["Be", 0.4449, 0.5057, 0.9505], ["O", 0.0253, 0.9985, 0.551], ["O", 0.1837, 0.447, 0.4593], ["O", 0.9628, 0.4629, 0.3631], ["O", 0.8846, 0.1916, 0.4503], ["O", 0.9085, 0.5829, 0.7828], ["O", 0.6245, 0.2927, 0.5061], ["Be", 0.3615, 0.0612, 0.9789], ["O", 0.8332, 0.7745, 0.5641], ["O", 0.7786, 0.5769, 0.2265], ["O", 0.9686, 0.0098, 0.0187], ["Zr", 0.4391, 0.6801, 0.2426], ["O", 0.3286, 0.6202, 0.6695], ["Be", 0.1973, 0.6015, 0.7167], ["O", 0.8262, 0.1878, 0.9727], ["O", 0.4378, 0.956, 0.0077], ["Be", 0.5546, 0.8181, 0.4369], ["O", 0.9958, 0.6086, 0.544], ["O", 0.3784, 0.5631, 0.0641], ["O", 0.6469, 0.7666, 0.3284], ["Zr", 0.7142, 0.9407, 0.2658], ["Be", 0.6851, 0.632, 0.3264], ["Be", 0.9287, 0.1474, 0.0664], ["Be", 0.4677, 0.8872, 0.6626], ["O", 0.296, 0.783, 0.1469], ["O", 0.1382, 0.9124, 0.8385], ["O", 0.1161, 0.5724, 0.9493], ["Zr", 0.1009, 0.5991, 0.3913], ["O", 0.0846, 0.2584, 0.6193], ["Be", 0.1097, 0.3429, 0.7377], ["Zr", 0.613, 0.42, 0.1918], ["O", 0.5259, 0.5689, 0.8643], ["O", 0.327, 0.8919, 0.5943], ["Zr", 0.3749, 0.1191, 0.6648], ["Zr", 0.2054, 0.6315, 0.1003], ["O", 0.3014, 0.1886, 0.2412], ["O", 0.6725, 0.7492, 0.8326], ["Zr", 0.3288, 0.4474, 0.5938], ["Be", 0.3352, 0.2883, 0.8487], ["O", 0.5237, 0.0199, 0.6585], ["O", 0.8463, 0.6663, 0.9894], ["O", 0.1123, 0.2621, 0.3289], ["O", 0.8698, 0.4233, 0.62], ["O", 0.3736, 0.3015, 0.6983], ["Zr", 0.8557, 0.0355, 0.8731], ["O", 0.4403, 0.369, 0.1838], ["Be", 0.8811, 0.0523, 0.5097], ["O", 0.1888, 0.2828, 0.8513], ["Zr", 0.5923, 0.8746, 0.9489], ["O", 0.9085, 0.3892, 0.0562], ["O", 0.7701, 0.0293, 0.6029], ["Zr", 0.9072, 0.6863, 0.1594], ["O", 0.9876, 0.1059, 0.7741], ["O", 0.8949, 0.8596, 0.8013], ["O", 0.2373, 0.0604, 0.0415], ["Zr", 0.278, 0.3601, 0.2975], ["O", 0.3882, 0.3792, 0.9409], ["Zr", 0.0807, 0.3881, 0.9762], ["O", 0.5149, 0.7685, 0.0982], ["O", 0.89, 0.8632, 0.1974], ["Be", 0.8786, 0.6721, 0.4835], ["O", 0.768, 0.3939, 0.8471], ["Zr", 0.7201, 0.5689, 0.8868], ["O", 0.173, 0.4669, 0.7012], ["O", 0.992, 0.3625, 0.8207], ["O", 0.5711, 0.7985, 0.5875], ["O", 0.6953, 0.1217, 0.3197], ["O", 0.6873, 0.5768, 0.6981], ["Be", 0.398, 0.8472, 0.081], ["Be", 0.3072, 0.8167, 0.4728], ["Zr", 0.5092, 0.6607, 0.7131], ["Be", 0.4893, 0.2843, 0.4739], ["O", 0.1654, 0.7887, 0.4563], ["Be", 0.005, 0.907, 0.1123], ["O", 0.0645, 0.2077, 0.0356], ["O", 0.4161, 0.7747, 0.3981], ["Zr", 0.0094, 0.3209, 0.4682], ["O", 0.9089, 0.1862, 0.2019], ["O", 0.6886, 0.9837, 0.8365], ["O", 0.8532, 0.9692, 0.3947], ["Zr", 0.1457, 0.1342, 0.1896], ["Be", 0.3528, 0.4109, 0.0747], ["O", 0.0605, 0.598, 0.2061], ["O", 0.3973, 0.3737, 0.4334], ["Be", 0.8781, 0.3209, 0.1746], ["O", 0.4433, 0.1579, 0.4991], ["O", 0.7613, 0.5669, 0.4404]]}, "structure_after_r2scan": {"lattice_angstrom": [[11.086, -0.176, 0.196], [-0.176, 11.108, -0.233], [0.196, -0.233, 10.81]], "sites_fractional": [["O", 0.7228, 0.9605, 0.0504], ["Zr", 0.758, 0.8528, 0.6689], ["Zr", 0.0026, 0.7373, 0.8627], ["O", 0.2542, 0.6393, 0.2744], ["O", 0.5509, 0.5519, 0.2979], ["O", 0.7538, 0.3447, 0.2763], ["O", 0.3446, 0.1417, 0.8602], ["Be", 0.8176, 0.4741, 0.3192], ["O", 0.2175, 0.3877, 0.1473], ["O", 0.1853, 0.0742, 0.6855], ["O", 0.5048, 0.518, 0.5813], ["O", 0.0542, 0.7779, 0.0509], ["O", 0.6065, 0.4807, 0.0302], ["O", 0.5694, 0.9463, 0.3949], ["O", 0.1194, 0.7042, 0.706], ["Zr", 0.6201, 0.0886, 0.4941], ["Zr", 0.6893, 0.4476, 0.5685], ["O", 0.07, 0.9433, 0.2436], ["O", 0.9665, 0.687, 0.3385], ["Zr", 0.9904, 0.8671, 0.3968], ["Be", 0.8041, 0.1954, 0.3111], ["Be", 0.0423, 0.5797, 0.6558], ["Zr", 0.1383, 0.0977, 0.889], ["Zr", 0.147, 0.8893, 0.6534], ["Be", 0.8619, 0.3368, 0.9354], ["O", 0.4599, 0.8372, 0.7981], ["Be", 0.0457, 0.1157, 0.6561], ["Be", 0.8875, 0.4444, 0.7614], ["Be", 0.466, 0.51, 0.9728], ["O", 0.0067, 0.0028, 0.5512], ["O", 0.1925, 0.4385, 0.441], ["O", 0.9539, 0.4283, 0.3156], ["O", 0.8667, 0.1927, 0.4496], ["O", 0.9356, 0.5851, 0.7602], ["O", 0.6151, 0.2828, 0.5189], ["Be", 0.3536, 0.0697, 0.9818], ["O", 0.8729, 0.7714, 0.543], ["O", 0.7679, 0.564, 0.2179], ["O", 0.9737, 0.0167, 0.0391], ["Zr", 0.4468, 0.6926, 0.2415], ["O", 0.3334, 0.6072, 0.7087], ["Be", 0.2041, 0.5939, 0.7713], ["O", 0.834, 0.1998, 0.9715], ["O", 0.4554, 0.9953, 0.0211], ["Be", 0.556, 0.8142, 0.442], ["O", 0.0055, 0.564, 0.5168], ["O", 0.3835, 0.5718, 0.0894], ["O", 0.6479, 0.7557, 0.3363], ["Zr", 0.7066, 0.9276, 0.2451], ["Be", 0.68, 0.6228, 0.3287], ["Be", 0.9316, 0.1684, 0.069], ["Be", 0.4725, 0.8961, 0.6691], ["O", 0.3213, 0.8131, 0.1404], ["O", 0.1284, 0.902, 0.8383], ["O", 0.1651, 0.5885, 0.9179], ["Zr", 0.1041, 0.5589, 0.3442], ["O", 0.0661, 0.2552, 0.628], ["Be", 0.0963, 0.3461, 0.7482], ["Zr", 0.6041, 0.4125, 0.1906], ["O", 0.5179, 0.6035, 0.884], ["O", 0.3315, 0.9011, 0.605], ["Zr", 0.3663, 0.1169, 0.6615], ["Zr", 0.2168, 0.6744, 0.0856], ["O", 0.2886, 0.1396, 0.2492], ["O", 0.6769, 0.7569, 0.8217], ["Zr", 0.3248, 0.4531, 0.5922], ["Be", 0.3283, 0.3004, 0.8485], ["O", 0.5198, 0.032, 0.6607], ["O", 0.8505, 0.6636, 0.9744], ["O", 0.1071, 0.2364, 0.3486], ["O", 0.8532, 0.3954, 0.6169], ["O", 0.3628, 0.3068, 0.6908], ["Zr", 0.8401, 0.0305, 0.9038], ["O", 0.4378, 0.3463, 0.1812], ["Be", 0.8719, 0.0543, 0.4952], ["O", 0.1833, 0.2975, 0.8528], ["Zr", 0.587, 0.8887, 0.932], ["O", 0.9169, 0.3982, 0.069], ["O", 0.76, 0.0178, 0.5873], ["Zr", 0.9087, 0.6607, 0.1462], ["O", 0.9808, 0.0977, 0.7905], ["O", 0.8953, 0.8613, 0.7969], ["O", 0.2252, 0.0487, 0.0386], ["Zr", 0.2844, 0.3073, 0.3051], ["O", 0.3834, 0.3925, 0.9457], ["Zr", 0.0916, 0.4019, 0.0016], ["O", 0.5431, 0.8247, 0.1352], ["O", 0.868, 0.8331, 0.1835], ["Be", 0.8951, 0.643, 0.4781], ["O", 0.7749, 0.4144, 0.8571], ["Zr", 0.7067, 0.5745, 0.892], ["O", 0.1477, 0.4762, 0.6911], ["O", 0.9835, 0.3734, 0.8417], ["O", 0.5793, 0.8044, 0.5917], ["O", 0.6905, 0.1086, 0.3039], ["O", 0.6829, 0.568, 0.7051], ["Be", 0.4255, 0.8998, 0.1149], ["Be", 0.3057, 0.8265, 0.4772], ["Zr", 0.5122, 0.6629, 0.7148], ["Be", 0.4825, 0.2754, 0.4847], ["O", 0.1634, 0.817, 0.4681], ["Be", 0.991, 0.8986, 0.1214], ["O", 0.0688, 0.2174, 0.0396], ["O", 0.4149, 0.7674, 0.4122], ["Zr", 0.9921, 0.3242, 0.4849], ["O", 0.9124, 0.1972, 0.2085], ["O", 0.6888, 0.9862, 0.8148], ["O", 0.8475, 0.965, 0.3766], ["Zr", 0.12, 0.1114, 0.1959], ["Be", 0.35, 0.4113, 0.0882], ["O", 0.0698, 0.5674, 0.1466], ["O", 0.4027, 0.365, 0.4355], ["Be", 0.8989, 0.3393, 0.2013], ["O", 0.4324, 0.1471, 0.4889], ["O", 0.7683, 0.5577, 0.438]]}, "run_times": ["r²SCAN and HSE06 on the channel's crystal in our DFT code (4 atoms): 11 s on 16 vCPUs (Intel Xeon).", "melt, quench and vibrations of the glass with PET-MAD, 6 runs (115 atoms): 1,049 to 3,280 s each on 4 vCPUs (AMD EPYC, Intel Xeon).", "r²SCAN relaxation of the glass in our DFT code, 6 runs (115 atoms): 118 to 645 s each on 16 vCPUs (AMD EPYC, Intel Xeon).", "levels of the glass in our DFT code, once with HSE06 and twice with dielectric-dependent PBE0, 6 runs (115 atoms): 189 to 731 s each on 16 vCPUs (AMD EPYC, Intel Xeon).", "melt and quench of the insulator on the channel with PET-MAD, 10 runs (297 atoms): 646 to 1,842 s each on 16 vCPUs (AMD EPYC, Intel Xeon).", "r²SCAN relaxation of the stack in our DFT code, 10 runs (387 atoms): 262 to 684 s each on 16 vCPUs (AMD EPYC, Intel Xeon)."]}